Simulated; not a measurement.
{"formula": "GaAs", "space_group": "F-43m", "property": "point defect", "of": {"defect": "Au on Ga's site"}, "method": {"name": "HSE06 supercell at one k-point, with the atoms relaxed from where r²SCAN left them after a search in PBEsol, and corrected for its size, with r²SCAN's changes of energy in a larger supercell of 128 atoms", "program": "VASP 6.6.1, with our DFT code for the band gap and the permittivities, our DFT code for the step to the valence-band top, and pydefect 0.10.1 for the correction", "known_error": "Twelve levels of V to Ni in five semiconductors, none an oxide or halide, lay 0.2 eV too near the valence band on average and up to 0.75; those tests had no larger supercell, no relaxation in the hybrid and no 4d or 5d guest. This method failed a later check on impurities of many sorts, though it would have passed without the cases in Ge. It missed 11 of 52 measured levels, and we allowed at most a fifth. With each missed one put at a band edge, it was off by 17% of the gap on average, and a guess of mid-gap by 24%. That leaves out 54 more, which it hadn't settled or hadn't been run for. Of the 33 in hosts other than Ge it missed 2, and was off by 9%, against that guess's 24%. Any check of this hybrid's levels against measurement, here or in the notes, used r²SCAN's step from the supercell's highest filled level to the valence-band top. None was repeated with the hybrid's own step, which is used here. That step is calculated in our DFT code, and is taken to be the same in VASP."}, "notes": ["Where Au has a partly filled d or f shell, its levels are less sure, since its starting structures and spins come from semilocal functionals, and a hybrid too can misplace such a shell.", "Each charge's spin was chosen at a k-point that splits degenerate levels, and in PBEsol unless another came close there, so a higher one may be the true one. An electron that might trap itself beside it wasn't sought. Only the nearest neighbours are listed, so longer bonds may be left out.", "Spin–orbit coupling is left out, though it is strong in the 5d shell of Au, so any level or spin that involves that shell is less sure."], "caution": "Some of these results are doubtful; see the notes after them.", "values": {"host_band_gap_eV": 1.35, "stable_charges": [0, -1, -2], "further_charges_may_be_stable": true, "transition_levels": [{"charges": "0/-1", "above_valence_band_eV": 0.42, "below_conduction_band_eV": 0.93}, {"charges": "-1/-2", "above_valence_band_eV": 0.87, "below_conduction_band_eV": 0.48}], "capture_of_a_carrier": {"charge_before": -2, "captures": "hole", "zero_phonon_line_eV": 0.87, "relaxation_energy_eV": 0.13, "mean_phonon_energy_meV": 24, "huang_rhys_factor": null, "classical_barrier_to_nonradiative_capture_eV": null, "emission_peak_if_radiative_eV": 0.74, "emission_width_at_300_K_eV": 0.2}}, "measured": ["Measured on GaAs (F-43m): defect level above the valence band 0.397 eV (for Au, acceptor, substitutional, DLTS).", "Measured on GaAs (F-43m): defect level above the valence band 0.4 eV (for Au, acceptor, Hall effect)."], "structure": {"cell": {"a": 5.666}, "sites": [["Ga", "4a", 0, 0, 0], ["As", "4c", 0.25, 0.25, 0.25]], "relaxed_in": "r²SCAN", "starting_structure": "a measured one from the Crystallography Open Database"}, "ground_state": {"method": "r²SCAN", "program": "our DFT code", "energy_above_hull_meV_per_atom": 0, "magnetic_order": "none"}, "notes_on_the_results": {"notes": ["Charges from +2 to −2 were calculated, in a supercell of 54 atoms whose images lie 12.0 Å apart. There, at one mean-value k-point, away from Γ, VASP relaxed 15 defect structures with PBEsol, and then, with r²SCAN, the best at each charge that the defect held. A relaxation stops, often at its first step in the second functional, once it is predicted to gain under 4 meV more in the first or 8 meV in the second, and that gain is counted. One that runs out of steps may have up to 50 meV left. The size correction (after Kumagai and Oba) uses a static permittivity of 13.6.", "VASP then relaxed the perfect cell and five of the defect's structures in HSE06, on the same lattice. The perfect cell's atoms hardly moved. The valence-band top is the perfect cell's highest level, moved by HSE06's own step from its k-point to the true top, and the gap of 1.4 eV is HSE06's by our DFT code. The step from the perfect cell's highest filled level to the valence-band top is 0.21 eV, by two HSE06 runs in our DFT code on r²SCAN's structures: the perfect supercell at its one k-point, and the crystal's own cell on a k-mesh. Having only one k-point shifts that level, usually downwards through the exact exchange, and counting the step from it cancels that error.", "A carrier is widely spread in the hybrid. In so small a cell its exchange with itself and the size correction then make its level too deep, so that isn't settled.", "A charge of +1 isn't counted, since its last carriers are probably the band's own, which only so small a cell holds near the defect.", "With r²SCAN, VASP also relaxed the states that are stable or nearly so in a larger supercell, of 128 atoms whose images lie 16.0 Å apart, and corrected them likewise. That changed their energies by +0.07 eV at +1, +0.03 eV at 0, +0.08 eV at −1 and −0.06 eV at −2. HSE06 wasn't run in that cell, and its energies at those charges are given the same changes. A still larger cell might move a level by up to as much again, either way.", "As the Fermi level rises through the gap, the defect's charge seems to go from +1 to 0, then −1, then −2. (+1/0) isn't settled, and came out 0.06 eV above the valence-band top and 1.29 eV below the conduction-band bottom. (0/−1) lies 0.42 eV above the valence-band top and 0.93 eV below the conduction-band bottom. (−1/−2) lies 0.87 eV above the valence-band top and 0.48 eV below the conduction-band bottom.", "Counting from the valence-band top, the study from r²SCAN's energies, in the same gap, has (0/−1) at 0.45 eV; (−1/−2) at 0.92 eV.", "At a charge of 0, with two unpaired electrons and 54% of the atoms' spin on one Au and two As, it has 4 As at 2.47 to 2.56 Å, where Ga had 4 As at 2.45 Å. At a charge of −1, with one unpaired electron and 63% of the atoms' spin on one Au and two As, it has 4 As at 2.46 to 2.50 Å, where Ga had 4 As at 2.45 Å. At a charge of +1, with one unpaired electron and 49% of the atoms' spin on one Au and two As, it has 4 As at 2.47 to 2.55 Å, where Ga had 4 As at 2.45 Å. At a charge of −2, it has 4 As at 2.45 to 2.48 Å, where Ga had 4 As at 2.45 Å.", "The defect's own relaxation in HSE06 gained 0.01 eV at +2, 0.00 eV at +1, 0.00 eV at 0, 0.00 eV at −1 and 0.00 eV at −2. At a charge of +1 a carrier has a wide orbital, which in so small a cell gains up to 0.11 eV too much by exchange with itself, so it may be bound that much less.", "At a charge of −2 the defect can capture a hole from the valence-band top, which frees 0.87 eV. The atoms then move, and give 0.13 eV to phonons, so the emission peaks at 0.74 eV. By the forces that set off that motion, the phonons' mean energy is 24 meV. That makes the band 0.14 eV wide at half its height in the cold, and 0.20 eV at 300 K. The classical barrier to capture and the Huang–Rhys factor are too sensitive to the small forces that were left on the initial structure to be given. Any error in HSE06's gap passes into these energies. Stiff modes rule the phonons' mean energy, so a Huang–Rhys factor made from it would be a lower bound. This isn't the light of a transition within Au's own d or f shells, which wasn't calculated. In our one test, HSE06 put the emission of C in GaN 0.6 eV too low.", "In r²SCAN another spin lay about as low at a charge of 0. The hybrid may not have been run with that spin, so such a charge may be more stable than it seems here.", "The remaining notes are on the crystal's structure and ground state.", "At its size, the gap in r²SCAN is typically 20 to 40% too narrow, by our tests, and can be under half the real one."]}, "run_times": {"this_property": ["Our DFT code, r²SCAN single point (2 atoms, 6×6×6 k-mesh): 3 s on 4 vCPUs (AMD EPYC).", "Our DFT code, HSE06 single point with band energies (2 atoms, 7×7×7 k-mesh, bands at 1 k-point): 8 s on 16 vCPUs (AMD EPYC).", "Our DFT code, r²SCAN single point with band energies (2 atoms, 7×7×7 k-mesh, bands at 4 k-points): 4 s on 4 vCPUs (AMD EPYC).", "Our DFT code, r²SCAN DFPT Γ-point phonons, permittivity and Born charges with their ground state (2 atoms, 8×8×8 k-mesh, further k-points of its own for the field's response): 16 s on 4 vCPUs (Intel Xeon).", "pydefect, finite-size charge corrections, 24 runs: 1 to 4 s each on 4 vCPUs, summing to 54 s.", "Our DFT code, HSE06 single point of the perfect supercell for the step to the valence-band top (54 atoms, 1 k-point): 38 s on 16 vCPUs (Intel Xeon).", "Our DFT code, HSE06 single point with band edges for the step to the valence-band top (2 atoms, 576 k-points): 17 s on 16 vCPUs (Intel Xeon).", "Its runs, timed or not, include those on the perfect crystal, and the semilocal search for the defect's structures."]}}